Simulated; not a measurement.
{"property": "XPS core-level shifts at a defect", "host": "cubic BN", "formula": "BN", "space_group": "F-43m", "defect": "B on a site of N", "symbol": "B_N(+4)", "charge": 4, "series": ["Core-level shifts of the host's atoms around native defects in cubic BN"], "method": "Every value is calculated by DFT, and not measured, in the plane-wave PAW program VASP 6.6.1. The cell has 216 sites, on a lattice from r²SCAN in our DFT code, with one mean-value k-point, a cutoff of 410 eV and the PAW files B_GW and N. The start is the lowest state of this charge in an earlier search of many sites, shapes and spins, in r²SCAN and HSE06. Its relaxation is in the meta-GGA r²SCAN, as a closed shell. That state's bonds, charges and core levels are used to choose at most three atoms, within 5.5 Å of the defect. On that structure, r²SCAN, the screened hybrid HSE06 and the GGA PBEsol give each one's binding energy as the difference of two total energies (ΔSCF), without and with a whole core hole. Its electron leaves the cell, the valence electrons relax, and the atoms and the other core electrons are held. The hole has no spin, and there is no spin–orbit coupling. Such an energy holds a constant of the PAW file, so only its shift is given, from a reference in the same supercell. Our own code aligns each cell with the perfect one by its far atoms' core levels, and takes out the potential of a charged defect's images, as Kumagai and Oba's point charges (Phys. Rev. B 89, 195205) in the crystal's calculated static permittivity. Bader charges are from critic2, with the smooth valence density summed in the whole density's basins, so they can differ from all-electron ones. The warm-ups start from neutral atoms' density, which in a charged cell draws a harmless warning from VASP's mixer (BRMIX).", "definitions": "A positive shift is to a higher binding energy. It's that between two peaks of one sample, with one Fermi level, in the limit of few defects. A defect that moves the Fermi level also moves all the peaks together, which isn't counted. A charged defect's own potential is counted, with no screening by free carriers or by a nearby defect of the other sign. The initial-state part is from the Kohn–Sham core level in the ground state, and the screening part is the rest, which is negative where the electrons screen the hole better than at the reference. The final state is the one that an SCF with a closed shell reached, and there are no satellites, widths or intensities. Few atoms lie beside a dilute defect, so a shift doesn't show that its peak could be seen. A small v is a vacancy.", "lab_check": "This method missed its lab check, whose mark was a mean miss of 25%. On 36 shifts of a host's atom with one or two known bonds changed, r²SCAN's mean miss was 0.63 eV, or 56% of the measured shifts' mean size (59% in HSE06 and 52% in PBEsol). Of the 34 that were measured at 0.3 eV or more, it gave 33 the right sign and 1 almost no shift, but it gave the smaller shift of Si–H in silicon the wrong sign. All are lines of O, C, Si, Ge or As, so no metal's line was checked, and none was measured at a lone defect in a bulk crystal. They are of the same bond at a surface, at an interface or in a film, where its strain, screening and charge differ. Our shift was too large in 13 of the 14 where our defect was charged (mostly O–H), and too small in 15 of the 22 where it was neutral. On 6 shifts between two forms of a guest, mostly in heavily doped or implanted samples, r²SCAN's mean miss was 2.55 eV (89%), with every sign right. Most of that miss is from two shifts in SiO₂ between forms of opposite charge, which it made about 2.5 times too large.", "known_error": "In our tests in r²SCAN, a cell about twice as large moved 35 shifts at 16 charged defects by a mean 0.02 eV (1.5% of their mean size) and at most 0.08, and 12 shifts at 6 neutral ones by a mean 0.04 eV (6%) and at most 0.15, at a deep defect in silicon. A cutoff of 600 eV with harder PAW files for the light elements moved 20 shifts by a mean 0.01 eV (0.7%). Like atoms' core levels in the perfect cells differ by up to 0.04 eV, and mostly by under 0.01, so a shift of under 0.1 eV means little. Searching 47 defects again, with three times the random moves, found a state that was over 0.1 eV lower at 5 of their 154 stable charges (3%), all in oxides.", "notes": ["In our test on one pair of gas molecules, the frozen core of this PAW file for B made the B 1s shift 7% larger than all-electron ΔSCF's in PySCF."], "lines": [{"line": "B 1s", "atom": "B1", "which": "part of the defect itself, on no site of B's own or sharing one", "neighbours_in_r²SCAN": "3 N at 1.57 to 1.58 Å and 4 B at 1.87 to 2.06 Å", "Bader_charge_in_r²SCAN_e": 1.25, "against": "the line of B in the perfect crystal", "note": "With the hole the far atoms feel only part of the charge that they do of a hole in the perfect crystal (74% in PBEsol). So some charge may have fallen towards that hole, or another final state may lie close by, and this shift is less sure.", "shift_eV": {"r²SCAN": 3.98, "HSE06": 4.11, "PBEsol": 4.05}, "agreement_between_methods": "The three methods agree on the sign. They span 0.13 eV, or 3% of their mean size.", "parts_in_r²SCAN_eV": {"initial_state": 4.77, "screening": -0.79}, "alignment_and_images_included_in_r²SCAN_eV": 1.99, "reference_sites_in_r²SCAN": [{"neighbours": "4 N at 1.56 Å", "Bader_charge_e": 2.19}]}, {"line": "N 1s", "atom": "N4", "which": "of the N at and around the defect, the one with the largest initial-state shift, which is on or near a site of its own, 1.6 Å from the nearest part of the defect", "neighbours_in_r²SCAN": "5 B at 1.53 to 1.80 Å", "Bader_charge_in_r²SCAN_e": -2.29, "against": "the line of N in the perfect crystal", "shift_eV": {"r²SCAN": 3.59, "HSE06": 3.67, "PBEsol": 3.6}, "agreement_between_methods": "The three methods agree on the sign. They span 0.08 eV, or 2% of their mean size.", "parts_in_r²SCAN_eV": {"initial_state": 3.98, "screening": -0.39}, "alignment_and_images_included_in_r²SCAN_eV": 1.94, "reference_sites_in_r²SCAN": [{"neighbours": "4 B at 1.56 Å", "Bader_charge_e": -2.19}]}], "structure_in_r²SCAN": {"shape": "One B lies between the sites, with 3 N at 1.57 to 1.58 Å and 4 B at 1.87 to 2.06 Å. A 4-fold site of N is empty, 1.33 Å from the B.", "largest_force_eV_per_Å": 0.02, "triplet_above_the_closed_shell_at_this_structure_and_k_point_eV": 3.41, "nearest_and_most_shifted_atoms": {"columns": "atom, x, y and z (Å from the defect's middle), Bader charge (e), and initial-state shift (eV; B 1s and N 1s) from its own site in the perfect crystal, or for one of the defect's own atoms from its reference", "rows": ["B1 0.382 0.382 0.387 +1.25 +4.77", "N2 1.364 1.364 -0.352 -2.29 +3.97", "N3 -0.352 1.374 1.371 -2.29 +3.98", "N4 1.374 -0.352 1.371 -2.29 +3.98", "B5 -1.457 0.620 0.617 +2.09 +3.24", "B6 0.620 -1.457 0.617 +2.09 +3.24", "B7 0.628 0.628 -1.470 +2.11 +3.29", "B8 -1.466 -1.466 -1.471 +2.18 +2.87", "B9 0.519 0.519 2.440 +2.21 +3.17", "B10 2.442 0.518 0.514 +2.21 +3.17", "B11 0.518 2.442 0.514 +2.21 +3.17", "N12 -2.172 -0.386 -2.177 -2.20 +2.49", "N13 -0.386 -2.172 -2.177 -2.20 +2.49", "N14 -2.172 -2.172 -0.391 -2.20 +2.48", "N15 1.415 -2.181 -0.388 -2.19 +2.62", "N16 -2.181 1.415 -0.388 -2.19 +2.62"]}, "primitive_cell_Å": ["1.8049 -1.8049 0.0000", "-1.8049 0.0000 -1.8049", "1.8049 1.8049 0.0000"], "supercell_matrix": [[-3, 0, 3], [-3, 0, -3], [-3, -6, -3]], "nearest_image_Å": 10.8}, "run_times": ["r²SCAN relaxation in VASP, with core levels and a triplet's single point (216 atoms): 361 s on 16 vCPUs (AMD EPYC).", "r²SCAN relaxation of the perfect cell in VASP, with core levels (216 atoms): 154 s on 16 vCPUs (AMD EPYC).", "r²SCAN single point in VASP, and its Bader charges in critic2, 2 runs (216 atoms): 108 to 168 s each on 16 vCPUs (AMD EPYC, Intel Xeon).", "r²SCAN single points without a core hole and with each, in VASP, from a semilocal warm-up, 3 runs (216 atoms): 161 to 444 s each on 16 vCPUs (AMD EPYC).", "HSE06 single point without a core hole, in VASP, from a semilocal warm-up, 2 runs (216 atoms): 331 to 555 s each on 16 vCPUs (AMD EPYC, Intel Xeon).", "HSE06 single point with a core hole, in VASP, from a semilocal warm-up, 4 runs (216 atoms): 319 to 511 s each on 16 vCPUs (AMD EPYC, Intel Xeon).", "PBEsol single points without a core hole and with each, in VASP, from a semilocal warm-up, 3 runs (216 atoms): 101 to 156 s each on 16 vCPUs (AMD EPYC).", "PBEsol single point without a core hole, in VASP, from a semilocal warm-up (216 atoms): 150 s on 16 vCPUs (AMD EPYC)."]}